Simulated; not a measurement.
{"formula": "Mn2SnS4", "space_group": "Fd-3m", "property": "relaxed structure and formation energy", "method": {"name": "r²SCAN", "program": "dft", "known_error": "On magnetic metals in our tests, it missed measured formation enthalpies by 0.08 eV per atom and volumes by 2% on average. Its competing phases and elements may have used any of our builds. Put on one zero, their energies agreed within 0.13 meV per atom in nine of ten, but about one magnetic run in fifty ended in another state."}, "notes": ["A learned potential took the relaxation's first steps, and DFT finished it. No distortion of lower symmetry was looked for, except any that an order of spins or orbitals brings, so the crystal may be unstable against one.", "The values with spin–orbit coupling rest on a further run, with no atom moved and the spins started along c. All the others leave it out.", "The hull is built from a list of measured and predicted phases of these elements, in the same method. Most of those were relaxed by a learned potential and then loosely by DFT, which in a few left the potential's cell as it was.", "In our tests the cohesive energies of 22 transition metals missed by 0.4 eV per atom on average, and a compound carries its elements' errors in proportion.", "r²SCAN can give a metal moments that are too large, or that the real one lacks, and can choose the wrong order."], "caution": "Some of these results are doubtful; see the notes after them.", "structure": {"origin_choice": 2, "cell": {"a": 10.566}, "sites": [["Mn", "16c", 0, 0, 0], ["Sn", "8b", 0.375, 0.375, 0.375], ["S", "32e", 0.2415, 0.2415, 0.2415]], "relaxed_in": "r²SCAN", "before_relaxation": {"source": "a calculated one from the Alexandria database", "space_group": "Fd-3m", "origin_choice": 2, "cell": {"a": 10.598}, "sites": [["Mn", "16c", 0, 0, 0], ["Sn", "8b", 0.375, 0.375, 0.375], ["S", "32e", 0.2344, 0.2344, 0.2344]]}}, "values": {"formation_energy_eV_per_atom": -0.8, "energy_above_hull_meV_per_atom": 51, "cohesive_energy_eV_per_atom": 3.88, "band_gap_eV": 0.0, "states_at_fermi_level_per_eV_per_atom": 0.04, "unenhanced_sommerfeld_coefficient_mJ_per_K2_per_mol_of_atoms": 0.1, "density_g_per_cm3": 4.02, "volume_Å3_per_atom": 21.07, "magnetic_order": "antiferromagnetic", "kind_of_order_is_decided_in_this_method": true, "net_moment_μB_per_formula_unit": 0.0, "formation_energy_with_spin_orbit_eV_per_atom": -0.798, "band_gap_with_spin_orbit_eV": 0.0, "states_at_fermi_level_with_spin_orbit_per_eV_per_atom": 0.04, "dimensions_of_bonding": 3, "is_polar": false, "nearest_neighbours_Å": {"Sn–S": 2.44, "Mn–S": 2.55}, "neighbours": {"Mn": "6 S at 2.55 Å [MnS₆ octahedron, angles 86 to 94°]", "Sn": "4 S at 2.44 Å [SnS₄ tetrahedron]", "S": "1 Sn at 2.44 Å and 3 Mn at 2.55 Å"}, "shortest_distances_of_other_pairs_Å": {"Mn–Mn": 3.74}, "lowest_mixture_of_other_formulas": [{"formula": "MnS", "space_group": "F-43m", "share_of_atoms": 0.571, "formation_energy_eV_per_atom": -1.12, "structure_is_from": "the Materials Project"}, {"formula": "SnS2", "space_group": "P-3m1", "share_of_atoms": 0.429, "formation_energy_eV_per_atom": -0.492, "structure_is_from": "the Materials Project"}], "energy_above_that_mixture_meV_per_atom": 51}, "measured": ["Measured on Mn2SnS4 (tetragonal): density 4.15 g/cm³ (calculated from X-ray cell)."], "notes_on_the_results": {"notes": ["The states at the Fermi level are averaged over about 0.1 eV. Its bands overlap so little that this average may be what gives it most of them, so they and the Sommerfeld coefficient are only rough.", "Through its 6 S, Mn shares edges with 6 Mn, and corners with 6 Sn. Through its 4 S, Sn shares corners with 12 Mn.", "The formation energy is relative to antiferromagnetic δ-Mn (lower in r²SCAN than its usual form), grey Sn and orthorhombic S₈.", "Another structure of this formula, one from the Materials Project in space group Cmmm, lies 31 meV per atom below the crystal. That structure has a formation energy of −0.831 eV per atom and 20.4 Å³ per atom, and is listed with 7 atoms in its primitive cell. On its own mesh of k-points, that structure's gap is 0.7 eV in r²SCAN (a full calculation may find another magnetic order, and a gap that differs by about 1 eV). The Materials Project or the COD lists a sample in that space group.", "The MnS in the mixture lies 45 meV per atom below its usual form, which is in space group Fm-3m (COD 9008675).", "Any gap is under 0.05 eV, as the valence and conduction bands touch or nearly do.", "With spin–orbit coupling it has no gap, as the valence and conduction bands overlap by at least 0.03 eV. Without it there is none, as they overlap by at least 0.02 eV. The two overlaps come from different k-points, so a change in them needn't all be the coupling's.", "Its bands, in r²SCAN, touch or overlap only slightly, and that functional can close a real gap."]}, "run_times": {"relaxation_and_ground_state": ["The learned potential PET-OMat, first guess at the structure, which DFT may not use (14 atoms): 9 s on 4 vCPUs (AMD EPYC).", "r²SCAN single point, 4 runs (14 atoms, spin-polarised): from 9 s (5×5×5 k-mesh, light settings) to 30 s (128 k-points, light settings) on 4 vCPUs, summing to 61 s.", "r²SCAN single point, 6 runs (spin-polarised): from 9 s (28 atoms, 64 k-points, light settings) to 33 s (28 atoms, 150 k-points) on 16 vCPUs, summing to 1.8 min.", "r²SCAN relaxation, 2 runs (spin-polarised): 13 s (14 atoms, 5×5×5 k-mesh, 7 steps) and 32 s (28 atoms, 64 k-points, 4 steps) on 16 vCPUs (Intel Xeon).", "r²SCAN single point with band energies, 2 runs (28 atoms, 150 k-points, spin-polarised): 40 s (bands at 9 k-points) and 54 s (bands at 66 k-points) on 16 vCPUs.", "r²SCAN single point with density of states (28 atoms, 32 k-points, 256-point k-mesh for the density of states, spin-polarised): 45 s on 16 vCPUs (Intel Xeon).", "r²SCAN+SOC single point with density of states (28 atoms, 32 k-points, 256-point k-mesh for the density of states): 1.9 min on 16 vCPUs (Intel Xeon).", "r²SCAN+SOC single point with band energies (28 atoms, 32 k-points, bands at 11 k-points): 1.7 min on 16 vCPUs (Intel Xeon).", "Together these used 2.3 vCPU-hours."]}}